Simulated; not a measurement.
{"formula": "RbNa2ScBr6", "space_group": "R3", "property": "refractive index and optical absorption", "method": {"name": "r²SCAN+rVV10 by independent particles, moved to HSE06's gap, without excitons, local fields, phonons or spin–orbit coupling", "program": "dft", "known_error": "In our tests on 54 crystals with direct gaps over 1.2 eV, it missed the refractive index measured below the gap by 3% on average, while Abbe numbers were about a quarter too high, and absorption near the edge was often only half the measured."}, "notes": ["The onsets rest on HSE06's gap, which is too narrow in such halides, and leave out excitons, which lower a real edge and so take back part of that error. In our tests on five, that gap lay from 1.5 eV under the measured edge of absorption to 0.3 above it.", "Coordinates of k are in the reciprocal axes of the conventional cell.", "The remaining notes are on the crystal's structure and ground state.", "The gap of a halide in r²SCAN+rVV10 is typically 25 to 35% too narrow, by our tests."], "caution": "Some of these results are doubtful; see the notes after them.", "structure": {"cell": {"a": 7.364, "c": 20.139}, "sites": [["Rb", "3a", 0, 0, 0], ["Na", "3a", 0, 0, 0.1946], ["Na", "3a", 0, 0, 0.7162], ["Sc", "3a", 0, 0, 0.5257], ["Br", "9b", 0.0299, 0.3643, 0.1193], ["Br", "9b", 0.0904, 0.7342, 0.2748]], "relaxed_in": "r²SCAN+rVV10", "starting_structure": "a calculated one from the Alexandria database"}, "values": {"refractive_index_at_long_wavelengths": 1.75, "electronic_permittivity": 3.06, "refractive_index_at_589_nm": 1.79, "refractive_index_at_589_nm_by_polarisation": {"across c": 1.78, "along c": 1.79}, "birefringence_at_long_wavelengths": 0.007, "birefringence_at_589_nm": 0.009, "abbe_number": 26, "onset_of_direct_absorption_at_1_per_μm_eV": 4.8, "onset_above_band_gap_eV": 0.01, "onset_of_direct_absorption_at_10_per_μm_eV": 4.82, "direct_absorption_at_589_nm_per_μm": 0, "efficiency_of_an_ideal_solar_cell_0.5_μm_thick_by_direct_absorption_percent": 0.0}, "ground_state": {"method": "r²SCAN+rVV10", "program": "dft", "energy_above_hull_meV_per_atom": 47, "magnetic_order": "none"}, "notes_on_the_results": {"notes": ["Every transition is moved up by 1.01 eV, which makes the least direct gap 4.80 eV, as in HSE06. That is also its band gap, to within 0.02 eV.", "The transition across r²SCAN+rVV10's least direct gap, at a point near k = (0.09, 0.09, 0.01), is weak: its Kane energy 2|p|²/m is 0.37 eV, as a mean over polarisations (0.02 across c and 1.1 along c). The first transition at that point whose mean Kane energy is 1 eV or more lies 1.75 eV higher. But absorption is strong just above that gap, so the transition across the least direct gap doesn't describe the edge.", "Up to 12 eV, the mean ε₂, smoothed by 0.1 eV, has 6 peaks, of which the lowest in energy and the most prominent are 2.7 at 5.3 eV, 2.6 at 6.4 eV, 2.6 at 7.8 eV and 3.4 at 9.2 eV.", "Spin–orbit coupling, which is left out, narrows the least direct gap by 0.15 eV, and may move the onsets by as much."]}, "run_times": {"this_property": ["HSE06 single point with band energies (10 atoms, 16 k-points, bands at 4 k-points): 16 s on 16 vCPUs (Intel Xeon).", "r²SCAN+rVV10 single point with independent-particle optics (10 atoms, 4×4×4 k-mesh, 101 bands, k·p interpolation between the k-points): 57 s on 4 vCPUs (Intel Xeon).", "r²SCAN+rVV10 single point with independent-particle optics (10 atoms, 4×4×4 k-mesh, 1 k-point for the optics, 32 empty bands): 63 s on 4 vCPUs (Intel Xeon).", "Together these used 12 vCPU-minutes."]}}